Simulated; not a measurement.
{"molecule": "LaH(iPr)2", "what": "How hydridodiisopropyllanthanum ionises, takes up an electron and breaks into ions, in the gas", "formula": "C6H15La", "ligands": {"iPr": "isopropyl"}, "about": "Each species is calculated as one molecule in vacuum, in its lowest form found. Molecules are chosen to fill series, and some have never been made.", "note": "LaH(iPr)2 has 2 further La–C contacts at a bonding distance (2.90 Å) and 4 further La–H contacts at a bonding distance (2.50, 2.70 Å).", "series": ["The ions of MH(iPr)2, in the gas", "The ions of LaHX2, in the gas", "Ions by the loss of H from MH(iPr)2, in the gas", "Ions by the loss of H from LaHX2, in the gas", "Ions by the loss of iPr from MH(iPr)2, in the gas", "Ions by the loss of X from LaHX2, in the gas"], "method": {"program": "PySCF 2.15.1, with density fitting. Our own code converges most of its orbitals, by direct minimisation, moves the atoms, and does some of its sums in a faster order.", "structures": "Relaxed in ωB97X-D3(BJ) and def2-TZVP (def2-SVP on C and H past 12 atoms), with core potentials beyond Kr, and with diffuse s and p functions for an anion. Differences of its forces gave the harmonic vibrations. Hirshfeld's charges and spins rest on spherical, spin-restricted Hartree–Fock atoms in their ground configurations, with fractional fillings.", "search": "A neutral's shapes, conformers and spins were searched with the learned potential OrbMol-v2, and then with DFT. Each ion was relaxed in its likely spins, first in def2-SVP, from the neutral's structure, from forms that the potential proposed and, with up to 8 atoms, from stretched and bent ones. It's the lowest form that any start reached, even if its bonds changed. Other isomers weren't searched for, and may lie lower. For LaH(iPr)⁻, a low form with other bonds that the search had passed over was then tried in ωB97M-V. Whatever its spin, such a further form is given only if, with the shared terms, it's over 0.05 eV below the first in ωB97M-V, and below it in another functional too.", "energies": "Differences of single points on those structures, with all electrons and scalar relativity (X2C), in x2c-TZVPPall with diffuse s, p and d functions (on H, x2c-TZVPall with a diffuse s). Each electronic state is the lowest found in ωB97X-D3(BJ), and the other methods start from it. Open shells are unrestricted, and so is a singlet where that was found to lower it. The main method is ωB97M-V, whose VV10 term is added after convergence, and B2GP-PLYP is a double hybrid. Each species has the spin that is lowest in ωB97M-V, unless all three other functionals put another lower. PBE0, and r²SCAN more so, tend to spread a hole or an extra electron too widely, which makes such ions too stable. An anion counts only if it holds its electron, in ωB97M-V and at its own structure, since the energy of one that doesn't depends on the basis.", "CCSD(T)": "On BHandHLYP's determinant of the same state, in x2c-QZVPPall with diffuse s to f functions (on H, x2c-TZVPPall with diffuse s and p). The empty orbitals are cut to the natural ones with fillings over about 10⁻⁴, and MP2 adds the rest. The valence is correlated, with the outer core of groups 1 to 12 and the filled d shell of groups 13 and 14. It isn't extrapolated to a complete basis.", "shared_terms": "Every method's value includes the same spin–orbit shift, from two-component X2C with Boettger's screening, in a split-valence basis, with 30% exact and 70% non-collinear Slater exchange, whose spin part is scaled where a transition metal's spin would otherwise change. In tests that scaling itself lowered a state by up to 0.14 eV (2% of an ionisation energy), and which states had it isn't recorded. The shift can also miss much of a degenerate level's lowering, which matters most in small radicals of heavy metals. Adiabatic values and thresholds are for 0 K, with the same unscaled zero-point energies. Vertical ones have none. An affinity is positive where the anion lies below the neutral.", "neutrals_whose_search_was_refined_in_PBE0-D3(BJ)_in_dft": ["LaH(iPr)2", "La(iPr)2", "iPr"]}, "checks_against_measurements": ["On 24 measured vertical ionisation energies of transition metals' compounds (d⁰ and d¹⁰ halides and oxides, metallocenes and two carbonyls), ωB97M-V is off by a mean of 0.22 eV (2.3%), which passes the limit of 5% that was set beforehand, as do its trends. It had no case like this one, so this counts as unchecked.", "On 23 measured adiabatic ionisation energies of transition metals' compounds (small oxides, carbonyls, Cp compounds and three monofluorides), ωB97M-V is off by a mean of 0.22 eV (2.9%), which passes the limit of 5% that was set beforehand, as do its trends. It had no case like this one, so this counts as unchecked.", "On 36 measured adiabatic electron affinities of transition metals' compounds (mostly oxides and carbonyls, with only two halides), ωB97M-V is off by a mean of 0.20 eV (9.8%), which passes the limit of 12% that was set beforehand, as do its trends. It had no case like this one, so this counts as unchecked.", "On 14 measured vertical detachment energies (two thirds of them of metal halides' closed-shell anions), ωB97M-V is off by a mean of 0.13 eV (2.7%), but that is too few to judge. It gave no value for 1 more. Its mean signed error is -2.0%, and its largest is 0.22 eV. Its differences between related molecules are 17% off, and 5 of the 5 that are clearly not zero have the right sign. The other methods' mean errors are PBE0-D3(BJ) 11.1% on 14, r²SCAN-D4 15.0% on 14, B2GP-PLYP-D3(BJ) 5.4% on 14, CCSD(T) 1.2% on 14.", "On 16 measured thresholds of dissociative ionisation (of halomethanes, three hydrides and three carbonyls), ωB97M-V is off by a mean of 0.25 eV (2.1%), which passes the limit of 3% that was set beforehand, as do its trends. It had no case like this one, so this counts as unchecked.", "Vertical affinities and the other thresholds have no check of their own."], "check_of_the_search": "120 of these molecules, of up to 25 atoms, were drawn at random and calculated again from other starts, with twice the search. Of 63 main-group ones, 59 kept their ionisation energies and adiabatic affinity within 0.05 eV (about 0.5% of an ionisation energy), and in 1 a value changed by over 0.2 eV or only one search found the ion. Of 57 with a transition metal, 54 kept their ionisation energies and adiabatic affinity within 0.05 eV (about 0.5% of an ionisation energy), and in none a value changed by over 0.2 eV or only one search found the ion.", "check_in_a_second_code": "Psi4 1.11 repeated ωB97M-V's single points for 56 small molecules drawn at random, from its own first guess and with no search for the electronic state. Of 99 adiabatic ionisation energies and affinities, 88 agree within 0.02 eV (about 0.2% of an ionisation energy, or 1% of an affinity), and 9 differ by over 0.1 eV. In 8 of those Psi4's total energies are the higher, as they would be if it stopped in a higher state. The median difference is 0.3 meV. ", "doubts": ["Some of these results are doubtful; see the notes after them."], "ionisation": {"vertical_ionisation_energy": {"eV": {"ωB97M-V": 7.21, "PBE0-D3(BJ)": 6.88, "r²SCAN-D4": 6.71, "B2GP-PLYP-D3(BJ)": 7.02, "CCSD(T)": 7.13}, "agreement": "They agree on its sign, and span 0.50 eV (7% of ωB97M-V's).", "of_which_eV": {"spin–orbit": 0.0}}, "adiabatic_ionisation_energy": {"eV": {"ωB97M-V": 6.44, "PBE0-D3(BJ)": 6.31, "r²SCAN-D4": 6.21, "B2GP-PLYP-D3(BJ)": 6.38, "CCSD(T)": 6.46}, "agreement": "They agree on its sign, and span 0.25 eV (4% of ωB97M-V's).", "of_which_eV": {"zero-point": 0.03, "spin–orbit": 0.0}}, "the_ion's_relaxation_from_the_neutral's_structure_in_ωB97M-V_eV": -0.8, "the_orbital_that_is_emptied_in_ωB97M-V": {"percent_on": {"C 2p": 65, "H 1s": 14, "La 5d": 12}, "rms_radius_Å": 2.5, "without_that_electron_it_is_a": "doublet"}}, "attachment": {"vertical_electron_affinity": {"eV": {"ωB97M-V": 0.05, "PBE0-D3(BJ)": 0.24, "r²SCAN-D4": 0.28, "B2GP-PLYP-D3(BJ)": 0.12, "CCSD(T)": 0.19}, "agreement": "They leave its sign open, as one is within 0.05 eV of zero, and span 0.23 eV.", "of_which_eV": {"spin–orbit": 0.0}}, "adiabatic_electron_affinity": {"the_ion_is": "rearranged", "eV": {"ωB97M-V": 0.27, "PBE0-D3(BJ)": 0.41, "r²SCAN-D4": 0.44, "B2GP-PLYP-D3(BJ)": 0.38, "CCSD(T)": 0.46}, "agreement": "They agree on its sign, and span 0.19 eV (70% of ωB97M-V's).", "of_which_eV": {"zero-point": 0.04, "spin–orbit": 0.01}}, "anion's_vertical_detachment_energy": {"the_ion_is": "rearranged", "eV": {"ωB97M-V": 0.48, "PBE0-D3(BJ)": 0.62, "r²SCAN-D4": 0.63, "B2GP-PLYP-D3(BJ)": 0.56, "CCSD(T)": 0.63}, "agreement": "They agree on its sign, and span 0.15 eV (31% of ωB97M-V's).", "of_which_eV": {"spin–orbit": 0.0}}, "the_ion's_relaxation_from_the_neutral's_structure_in_ωB97M-V_eV": -0.18, "the_extra_electron's_orbital_in_the_relaxed_anion_in_ωB97M-V": {"percent_on": {"La 6s": 36, "La 5d": 29, "beyond the free atoms' filled and partly filled shells": 28}, "rms_radius_Å": 3.0, "without_that_electron_it_is_a": "singlet"}, "notes": ["LaH(iPr)2⁻ has 1 stretched or broken La–H bond (3.85 Å).", "A spectrum is unlikely to show the adiabatic value, since that form is so unlike the neutral, and a barrier may lie between them."]}, "breaking": {"a_threshold_is": "The least energy that an electron has to bring, for two parts at rest in their lowest forms. An ion can appear later than that, since no barrier or rate of breaking is calculated, and attachment happens only at the molecule's resonances, which aren't calculated either. A negative threshold means that the step gives out energy. To break a bond into neutrals or an ion pair, an electron usually has to excite the molecule first, which can take several eV more than the energy given. Only the breaks that are listed were calculated, and another, such as one within a ligand or the loss of H2 or HX, may need less.", "breaks": [{"parts": [{"species": "La(iPr)2", "name": "diisopropyllanthanum", "spins": {"La(iPr)2": "doublet", "La(iPr)2⁺": "singlet", "La(iPr)2⁻": "singlet"}, "in_ωB97M-V_eV": {"adiabatic ionisation energy": 4.28, "adiabatic electron affinity": 0.5}, "notes": ["La(iPr)2 has 2 further La–C contacts at a bonding distance (2.90 Å) and 4 further La–H contacts at a bonding distance (2.56, 2.66 Å)."]}, {"species": "H", "name": "hydrogen atom", "spins": {"H": "doublet", "H⁺": "singlet", "H⁻": "singlet"}, "in_ωB97M-V_eV": {"adiabatic ionisation energy": 13.45, "adiabatic electron affinity": 0.76}}], "thresholds": [{"bond dissociation energy at 0 K": "LaH(iPr)2 → La(iPr)2 + H", "eV": {"ωB97M-V": 3.09, "PBE0-D3(BJ)": 2.87, "r²SCAN-D4": 2.87, "B2GP-PLYP-D3(BJ)": 2.88, "CCSD(T)": 2.93}, "agreement": "They agree on its sign, and span 0.22 eV (7% of ωB97M-V's).", "of_which_eV": {"zero-point": -0.11, "spin–orbit": 0.0}}, {"dissociative ionisation": "e⁻ + LaH(iPr)2 → La(iPr)2⁺ + H + 2 e⁻", "eV": {"ωB97M-V": 7.37, "PBE0-D3(BJ)": 7.2, "r²SCAN-D4": 7.24, "B2GP-PLYP-D3(BJ)": 7.23, "CCSD(T)": 7.33}, "agreement": "They agree on its sign, and span 0.17 eV (2% of ωB97M-V's).", "of_which_eV": {"zero-point": -0.08, "spin–orbit": -0.01}, "dissociation_energy_of_LaH(iPr)2⁺_into_these_in_ωB97M-V_eV": 0.93}, {"dissociative ionisation": "e⁻ + LaH(iPr)2 → La(iPr)2 + H⁺ + 2 e⁻", "eV": {"ωB97M-V": 16.54, "PBE0-D3(BJ)": 16.51, "r²SCAN-D4": 16.48, "B2GP-PLYP-D3(BJ)": 16.46, "CCSD(T)": 16.53}, "agreement": "They agree on its sign, and span 0.08 eV (0% of ωB97M-V's).", "of_which_eV": {"zero-point": -0.11, "spin–orbit": 0.0}, "dissociation_energy_of_LaH(iPr)2⁺_into_these_in_ωB97M-V_eV": 10.11}, {"dissociative attachment": "e⁻ + LaH(iPr)2 → La(iPr)2⁻ + H", "eV": {"ωB97M-V": 2.59, "PBE0-D3(BJ)": 2.43, "r²SCAN-D4": 2.38, "B2GP-PLYP-D3(BJ)": 2.36, "CCSD(T)": 2.29}, "agreement": "They agree on its sign, and span 0.30 eV (12% of ωB97M-V's).", "of_which_eV": {"zero-point": -0.15, "spin–orbit": -0.01}, "dissociation_energy_of_LaH(iPr)2⁻_into_these_in_ωB97M-V_eV": 2.86}, {"dissociative attachment": "e⁻ + LaH(iPr)2 → La(iPr)2 + H⁻", "eV": {"ωB97M-V": 2.33, "PBE0-D3(BJ)": 2.28, "r²SCAN-D4": 2.19, "B2GP-PLYP-D3(BJ)": 2.37, "CCSD(T)": 2.21}, "agreement": "They agree on its sign, and span 0.18 eV (8% of ωB97M-V's).", "of_which_eV": {"zero-point": -0.11, "spin–orbit": 0.0}, "dissociation_energy_of_LaH(iPr)2⁻_into_these_in_ωB97M-V_eV": 2.6}, {"ion pair": "e⁻ + LaH(iPr)2 → La(iPr)2⁺ + H⁻ + e⁻", "eV": {"ωB97M-V": 6.6, "PBE0-D3(BJ)": 6.61, "r²SCAN-D4": 6.56, "B2GP-PLYP-D3(BJ)": 6.72, "CCSD(T)": 6.61}, "agreement": "They agree on its sign, and span 0.16 eV (2% of ωB97M-V's).", "of_which_eV": {"zero-point": -0.08, "spin–orbit": -0.01}}]}, {"parts": [{"species": "LaH(iPr)", "name": "hydrido(isopropyl)lanthanum", "spins": {"LaH(iPr)": "doublet", "LaH(iPr)⁺": "singlet", "LaH(iPr)⁻": "singlet"}, "in_ωB97M-V_eV": {"adiabatic ionisation energy": 4.87, "adiabatic electron affinity, to LaH(iPr)⁻ (rearranged)": 0.56}, "notes": ["LaH(iPr) has 2 further La–C contacts at a bonding distance (2.95 Å) and 2 further La–H contacts at a bonding distance (2.60, 2.61 Å).", "LaH(iPr)⁻ has 2 stretched or broken La–H bonds (3.55, 3.73 Å).", "In ωB97M-V a singlet form of LaH(iPr)⁻ with the neutral's bonds lies 0.04 eV lower at 0 K, and gives an affinity of 0.60 eV."]}, {"species": "iPr", "name": "isopropyl radical", "spins": {"iPr": "doublet", "iPr⁺": "singlet", "iPr⁻": "singlet"}, "in_ωB97M-V_eV": {"adiabatic ionisation energy": 7.24, "adiabatic electron affinity": -0.29}}], "thresholds": [{"bond dissociation energy at 0 K": "LaH(iPr)2 → LaH(iPr) + iPr", "eV": {"ωB97M-V": 2.58, "PBE0-D3(BJ)": 2.41, "r²SCAN-D4": 2.3, "B2GP-PLYP-D3(BJ)": 2.52, "CCSD(T)": 2.53}, "agreement": "They agree on its sign, and span 0.28 eV (11% of ωB97M-V's).", "of_which_eV": {"zero-point": -0.09, "spin–orbit": 0.0}}, {"dissociative ionisation": "e⁻ + LaH(iPr)2 → LaH(iPr)⁺ + iPr + 2 e⁻", "eV": {"ωB97M-V": 7.45, "PBE0-D3(BJ)": 7.35, "r²SCAN-D4": 7.26, "B2GP-PLYP-D3(BJ)": 7.47, "CCSD(T)": 7.5}, "agreement": "They agree on its sign, and span 0.24 eV (3% of ωB97M-V's).", "of_which_eV": {"zero-point": -0.07, "spin–orbit": 0.01}, "dissociation_energy_of_LaH(iPr)2⁺_into_these_in_ωB97M-V_eV": 1.01}, {"dissociative ionisation": "e⁻ + LaH(iPr)2 → LaH(iPr) + iPr⁺ + 2 e⁻", "eV": {"ωB97M-V": 9.82, "PBE0-D3(BJ)": 9.78, "r²SCAN-D4": 9.72, "B2GP-PLYP-D3(BJ)": 9.85, "CCSD(T)": 9.94}, "agreement": "They agree on its sign, and span 0.22 eV (2% of ωB97M-V's).", "of_which_eV": {"zero-point": -0.08, "spin–orbit": 0.0}, "dissociation_energy_of_LaH(iPr)2⁺_into_these_in_ωB97M-V_eV": 3.38}, {"dissociative attachment": "e⁻ + LaH(iPr)2 → LaH(iPr)⁻ (rearranged) + iPr", "eV": {"ωB97M-V": 2.02, "PBE0-D3(BJ)": 1.83, "r²SCAN-D4": 1.71, "B2GP-PLYP-D3(BJ)": 1.94, "CCSD(T)": 1.8}, "agreement": "They agree on its sign, and span 0.31 eV (15% of ωB97M-V's).", "of_which_eV": {"zero-point": -0.12, "spin–orbit": -0.01}, "dissociation_energy_of_LaH(iPr)2⁻_into_these_in_ωB97M-V_eV": 2.29}, {"dissociative attachment": "e⁻ + LaH(iPr)2 → LaH(iPr) + iPr⁻", "eV": {"ωB97M-V": 2.87, "PBE0-D3(BJ)": 2.81, "r²SCAN-D4": 2.72, "B2GP-PLYP-D3(BJ)": 2.86, "CCSD(T)": 2.75}, "agreement": "They agree on its sign, and span 0.15 eV (5% of ωB97M-V's).", "of_which_eV": {"zero-point": -0.14, "spin–orbit": 0.0}, "dissociation_energy_of_LaH(iPr)2⁻_into_these_in_ωB97M-V_eV": 3.14}, {"ion pair": "e⁻ + LaH(iPr)2 → LaH(iPr)⁺ + iPr⁻ + e⁻", "eV": {"ωB97M-V": 7.74, "PBE0-D3(BJ)": 7.76, "r²SCAN-D4": 7.68, "B2GP-PLYP-D3(BJ)": 7.82, "CCSD(T)": 7.73}, "agreement": "They agree on its sign, and span 0.14 eV (2% of ωB97M-V's).", "of_which_eV": {"zero-point": -0.12, "spin–orbit": 0.01}}]}], "notes": ["In ωB97M-V the lowest dissociative ionisation here is e⁻ + LaH(iPr)2 → La(iPr)2⁺ + H + 2 e⁻, at 7.37 eV. It's the lowest in the other methods too.", "In ωB97M-V the lowest dissociative attachment here is e⁻ + LaH(iPr)2 → LaH(iPr)⁻ (rearranged) + iPr, at 2.02 eV. It's the lowest in the other methods too.", "Of the thresholds given, the lowest whose ion keeps its own bonds is e⁻ + LaH(iPr)2 → La(iPr)2 + H⁻, at 2.33 eV."]}, "structures": [{"species": "LaH(iPr)2", "spin": "singlet", "in_ωB97X-D3(BJ)": {"parts": [{"part": "La", "count": 1, "Hirshfeld_charge_e": 0.66}, {"part": "H", "count": 1, "distances_Å": {"La–H": 2.174}, "Hirshfeld_charge_e": -0.3}, {"part": "iPr", "count": 2, "distances_Å": {"La–C": 2.459}, "Hirshfeld_charge_e": -0.18}], "angles_degrees": {"C–La–C": [122], "C–La–H": [116]}, "zero_point_energy_eV": 5.081, "atoms_Å": "La 0.000 0.000 0.000; H -2.089 -0.050 0.600; C -0.991 -0.972 -2.698; C 0.448 -0.626 -2.335; C 0.827 0.805 -2.661; H -1.162 -2.061 -2.673; H -1.311 -0.610 -3.695; H -1.745 -0.537 -1.992; H 1.178 -1.341 -2.737; H 1.919 0.944 -2.721; H 0.486 1.565 -1.886; H 0.379 1.214 -3.587; C 0.606 -0.672 2.895; C 1.628 -0.403 1.797; C 2.079 1.043 1.732; H -0.419 -0.292 2.651; H 0.846 -0.203 3.869; H 0.482 -1.753 3.073; H 2.482 -1.093 1.823; H 1.360 1.731 1.181; H 2.173 1.554 2.709; H 3.035 1.158 1.196"}}, {"species": "LaH(iPr)2⁺", "spin": "doublet", "⟨S²⟩_in_ωB97M-V": 0.75, "starts_relaxed": {"by the learned potential": 26, "by DFT": 3}, "in_ωB97X-D3(BJ)": {"parts": [{"part": "La", "count": 1, "Hirshfeld_charge_e": 0.85, "Hirshfeld_spin": 0.11}, {"part": "H", "count": 1, "distances_Å": {"La–H": 2.082}, "Hirshfeld_charge_e": -0.25, "Hirshfeld_spin": 0.01}, {"part": "iPr", "count": 1, "distances_Å": {"La–C": 2.371}, "Hirshfeld_charge_e": 0.0, "Hirshfeld_spin": 0.02}, {"part": "iPr", "count": 1, "distances_Å": {"La–C": 2.733}, "Hirshfeld_charge_e": 0.4, "Hirshfeld_spin": 0.86}], "angles_degrees": {"C–La–C": [99], "C–La–H": [98, 115]}, "zero_point_energy_eV": 5.106, "atoms_Å": "La 0.000 0.000 0.000; H -1.191 0.763 -1.528; C -2.180 -1.817 0.315; C -0.979 -1.765 1.243; C 0.131 -2.718 0.843; H -2.442 -2.831 -0.032; H -3.077 -1.369 0.768; H -2.037 -1.248 -0.654; H -1.223 -1.814 2.311; H 0.694 -2.395 -0.089; H -0.212 -3.725 0.550; H 0.896 -2.830 1.627; C -1.802 1.664 1.722; C -0.355 2.038 1.786; C 0.240 2.905 0.719; H -2.147 1.401 0.697; H -2.066 0.860 2.425; H -2.428 2.541 1.980; H 0.157 1.973 2.753; H -0.044 3.963 0.889; H 1.344 2.888 0.714; H -0.155 2.688 -0.297"}}, {"species": "LaH(iPr)2⁻", "spin": "doublet", "⟨S²⟩_in_ωB97M-V": 0.75, "starts_relaxed": {"by the learned potential": 26, "by DFT": 3}, "in_ωB97X-D3(BJ)": {"parts": [{"part": "La", "count": 1, "Hirshfeld_charge_e": 0.09, "Hirshfeld_spin": 0.86}, {"part": "H", "count": 1, "distances_Å": {"La–H": 2.231}, "Hirshfeld_charge_e": -0.32, "Hirshfeld_spin": 0.01}, {"part": "iPr", "count": 1, "distances_Å": {"La–C": 2.507}, "Hirshfeld_charge_e": -0.38, "Hirshfeld_spin": 0.09}, {"part": "iPr", "count": 1, "distances_Å": {"La–C": 2.519}, "Hirshfeld_charge_e": -0.39, "Hirshfeld_spin": 0.04}], "angles_degrees": {"C–La–C": [105], "C–La–H": [105, 112]}, "zero_point_energy_eV": 5.046, "atoms_Å": "La 0.000 0.000 0.000; H 1.725 -1.089 0.904; C -1.890 2.332 0.825; C -1.310 1.253 1.732; C -2.297 0.111 1.930; H -1.997 1.988 -0.231; H -1.246 3.228 0.784; H -2.912 2.667 1.109; H -0.959 1.665 2.692; H -1.971 -0.586 2.722; H -2.426 -0.515 1.006; H -3.337 0.425 2.166; C 1.864 2.303 -0.277; C 1.036 1.777 -1.454; C 0.382 2.896 -2.254; H 1.265 2.984 0.358; H 2.781 2.860 -0.562; H 2.228 1.490 0.394; H 1.709 1.194 -2.120; H -0.335 3.468 -1.634; H 1.103 3.641 -2.661; H -0.190 2.500 -3.112"}}], "notes_on_the_results": {"doubts": ["In the reference determinant of CCSD(T), La(iPr)2⁻ is a mixture of spins (⟨S²⟩ is 0.48, against 0.00 for a pure singlet), which makes CCSD(T) less sure.", "In the reference determinant of CCSD(T), LaH(iPr)⁻ is a mixture of spins (⟨S²⟩ is 0.45, against 0.00 for a pure singlet), which makes CCSD(T) less sure."]}, "run_times": ["ωB97X-D3(BJ) relaxations of a neutral species, with its vibrations, and its single points in four functionals and with spin–orbit coupling, and its ions at that structure, its Hartree–Fock orbitals and its dipole in small fields, in PySCF, 3 runs (12 to 22 atoms): 1,106 to 2,032 s each on 8 vCPUs (AMD EPYC, Intel Xeon).", "CCSD(T) in a quadruple-zeta basis, in PySCF, 12 runs (21 to 22 atoms): 1,783 to 12,759 s each on 32 vCPUs (AMD EPYC, Intel Xeon).", "search over the ions' shapes, conformers and spins, with the learned potential OrbMol-v2, 4 runs (10 to 22 atoms): 49 to 184 s each on 4 vCPUs (AMD EPYC).", "ωB97X-D3(BJ) relaxations of a cation, with its vibrations, and its single points in four functionals and with spin–orbit coupling, in PySCF, 3 runs (12 to 22 atoms): 336 to 1,444 s each on 8 vCPUs (AMD EPYC).", "ωB97X-D3(BJ) relaxations of an anion, with its vibrations, and its single points in four functionals and with spin–orbit coupling, in PySCF, 3 runs (12 to 22 atoms): 1,388 to 1,686 s each on 8 vCPUs (AMD EPYC, Intel Xeon).", "ωB97X-D3(BJ) relaxations of a neutral species, with its vibrations, and its single points in four functionals and with spin–orbit coupling, and its ions at that structure, its Hartree–Fock orbitals and its dipole in small fields, in PySCF, 2 runs (1 to 10 atoms): 6 to 272 s each on 4 vCPUs (AMD EPYC).", "CCSD(T) in a quadruple-zeta basis, in PySCF, 6 runs (1 to 10 atoms): 4 to 134 s each on 4 vCPUs (AMD EPYC).", "ωB97X-D3(BJ) relaxations of a cation, with its vibrations, and its single points in four functionals and with spin–orbit coupling, in PySCF, 2 runs (1 to 10 atoms): 4 to 163 s each on 4 vCPUs (AMD EPYC).", "ωB97X-D3(BJ) relaxations of an anion, with its vibrations, and its single points in four functionals and with spin–orbit coupling, in PySCF, 3 runs (1 to 12 atoms): 4 to 779 s each on 4 vCPUs (AMD EPYC).", "search over shapes, conformers and spins, with the learned potential OrbMol-v2 (12 atoms): 25 s on 4 vCPUs (AMD EPYC).", "CCSD(T) in a quadruple-zeta basis, in PySCF, 6 runs (12 atoms): 201 to 1,739 s each on 8 vCPUs (AMD EPYC)."]}